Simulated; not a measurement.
{"formula": "Ba3Fe2IrO9", "space_group": "P6_3mc", "property": "orbital make-up of the electronic states", "method": {"name": "r²SCAN+U (U = 2.5 eV on Fe), with Löwdin's projections of the states", "program": "our DFT code", "known_error": "In our tests on eleven compounds of Cr to Ni, VASP's U, which acts on other orbitals than our DFT code's, gave the d states 1 to 9 points more of the valence edge, in one made the lowest empty state another band's, and moved the d states' centre up by up to 0.4 eV and the anion's p down by up to 0.6 in the five where those were compared, while another choice of orbitals often changes a share by 10 to 60% of itself."}, "notes": ["Our DFT code projects the states on free atoms' orbitals, made orthogonal by Löwdin's method, and our own script averages over energy, so counts and shares are approximate.", "A shell's centre is the mean energy of the middle 80% of its filled states, over all its element's atoms, and its marks are the means around their 10% and 90% points. Its count includes its share of the bonds, so a formally empty shell has one too.", "What a shell has below the lowest energy that is counted, as in the 2s bands of N, O and F, is left out, so its count can be short.", "Energies are from the valence-band top, and states are counted down to −12 eV, or −17 for Ba 5p. A shell may have gaps between its marks, so its centre is a mean and needn't be a level. Weight in a distant band can pull a mark far out, and the centre too.", "The U lowers the filled states of the shell that it acts on and raises the empty ones, so these figures depend on its size.", "The shares of the highest filled and the lowest empty state are means over any states that are degenerate with them. Those within 0.3 eV can differ, since a flatter band nearby can outweigh that state.", "The rest of the states lies in shells that aren't named, such as most elements' outer s, or in no orbital, as between the atoms. Most metals' empty p shells aren't projected on, so their neighbours' counts and shares take in part of that weight.", "The empty d shell of Ba is projected on for the shares, and not for the counts.", "The d shell of Ba is wide enough to take in part of the neighbours' states, so its weight in the filled states can be too high.", "These states are calculated without spin–orbit coupling, which would split Ba 5p and Ir 5d.", "The remaining notes are on the crystal's structure and ground state.", "The magnetic orders were compared without spin–orbit coupling, which is strong on Ir, and can change which is lowest.", "r²SCAN+U can choose the wrong magnetic order, or give one to a crystal that really has none."], "caution": "The crystal's structure or ground state is in some doubt; see the notes after the results.", "values": {"filled_shells": {"Ba 5p": {"electrons_per_atom": 5.9, "centre_eV": -10.91, "lower_mark_eV": -11.2, "upper_mark_eV": -9.7}, "Fe 3d": {"electrons_per_atom": 5.7, "centre_eV": -5.39, "lower_mark_eV": -6.8, "upper_mark_eV": -1.5}, "Ir 5d": {"electrons_per_atom": 6.1, "centre_eV": -4.89, "lower_mark_eV": -6.6, "upper_mark_eV": -0.3}, "O 2p": {"electrons_per_atom": 5.1, "centre_eV": -2.54, "lower_mark_eV": -5.9, "upper_mark_eV": -0.7}}, "shares_within_0.3_eV_of_the_valence_band_top_percent": {"O 2p": 61, "Ir 5d": 31, "Fe 3d": 3, "Ba 5d": 3, "the rest": 2}, "shares_within_0.3_eV_of_the_conduction_band_bottom_percent": {"Ir 5d": 46, "O 2p": 42, "Ba 5d": 4, "Fe 3d": 4, "the rest": 3}, "shares_of_the_highest_filled_state_percent": {"O 2p": 62, "Ir 5d": 33, "Ba 5d": 2, "Fe 3d": 2, "the rest": 2}, "shares_of_the_lowest_empty_state_percent": {"Ir 5d": 46, "O 2p": 41, "Fe 3d": 6, "Ba 5d": 2, "the rest": 5}, "other_spins_edge_below_the_valence_band_top_eV": 0.23, "other_spins_edge_above_the_conduction_band_bottom_eV": 2.08, "top_and_bottom_have_opposite_spins": true}, "structure": {"cell": {"a": 5.755, "c": 14.17}, "sites": [["Ba", "2a", 0, 0, 0], ["Ba", "2b", "1/3", "2/3", 0.1571], ["Ba", "2b", "1/3", "2/3", 0.8401], ["Fe", "2a", 0, 0, 0.2402], ["Fe", "2b", "1/3", "2/3", 0.605], ["Ir", "2b", "1/3", "2/3", 0.4084], ["O", "6c", 0.1714, 0.8286, 0.333], ["O", "6c", 0.1654, 0.8346, 0.6691], ["O", "6c", 0.4845, 0.5155, 0.4947]], "relaxed_in": "r²SCAN+U (U = 2.5 eV on Fe)", "starting_structure": "a guess, made by putting other elements into another crystal's structure, and relaxing or resizing it with learned potentials"}, "ground_state": {"method": "r²SCAN+U", "program": "our DFT code", "energy_above_hull_meV_per_atom": 0, "magnetic_order": "ferrimagnetic"}, "notes_on_the_results": {"notes": ["The highest energy at which Ba 5p holds most of the states is −10.59 eV, and the next band begins 3.50 eV above that.", "The remaining notes are on the crystal's structure and ground state.", "The crystal has moments on Ir, which has no U, and in our tests on such compounds the gap in r²SCAN+U was typically a third of HSE06's."]}, "run_times": {"this_property": ["Our DFT code, r²SCAN+U single point with density of states, 2 runs (30 atoms, 108 k-points, 484-point k-mesh for the density of states, spin-polarised): 2.5 to 2.8 min each on 16 vCPUs (AMD EPYC).", "Of these, the runs added for the analysis of the shells (methods run: r²SCAN+U) used 44 vCPU-minutes.", "Of these, the runs added for the analysis of the band edges (methods run: r²SCAN+U) used 41 vCPU-minutes.", "A calculation may also rest on runs that weren't added for it."]}}